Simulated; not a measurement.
{"formula": "ScMg2Zn3", "space_group": "P-3m1", "property": "electric field gradients and quadrupole couplings", "method": {"name": "r²SCAN", "program": "dft", "known_error": "In our tests on 74 crystals, 83 quadrupole couplings of various elements lay typically 10% from the measured ones, and within 25% four times in five, though small ones can be far off."}, "notes": ["The gradients are for atoms at rest. Vzz is the tensor's principal value of largest size. A coupling is the size of eQVzz/h, for the isotope's tabulated quadrupole moment Q (Stone, IAEA, INDC(NDS)-0833, 2021). A site's number counts its element's sites in the structure's order."], "caution": "Some of these results are doubtful; see the notes after them.", "values": {"sites": {"Sc": {"Vzz_1e21_V_per_m2": -0.41, "asymmetry": 0.0, "Vzz_axis": "along c (towards a neighbouring Zn)", "isotope": "45Sc", "quadrupole_coupling_size_MHz": 2.17, "highest_NQR_line_MHz": 0.465}, "Mg1": {"Vzz_1e21_V_per_m2": 0.43, "asymmetry": 0.0, "isotope": "25Mg", "quadrupole_coupling_size_MHz": 2.08, "highest_NQR_line_MHz": 0.625}, "Mg2": {"Vzz_1e21_V_per_m2": 0.33, "asymmetry": 0.0, "isotope": "25Mg", "quadrupole_coupling_size_MHz": 1.6, "highest_NQR_line_MHz": 0.481}, "Mg3": {"Vzz_1e21_V_per_m2": -0.01}, "Zn1": {"Vzz_1e21_V_per_m2": 1.26, "asymmetry": 0.0, "isotope": "67Zn", "quadrupole_coupling_size_MHz": 3.71, "highest_NQR_line_MHz": 1.11}, "Zn2": {"Vzz_1e21_V_per_m2": -1.97, "asymmetry": 0.0, "isotope": "67Zn", "quadrupole_coupling_size_MHz": 5.82, "highest_NQR_line_MHz": 1.75}, "Zn3": {"Vzz_1e21_V_per_m2": 0.76, "asymmetry": 0.0, "isotope": "67Zn", "quadrupole_coupling_size_MHz": 2.26, "highest_NQR_line_MHz": 0.677}}}, "structure": {"cell": {"a": 4.608, "c": 11.396}, "sites": [["Sc", "2d", "1/3", "2/3", 0.1607], ["Mg", "1a", 0, 0, 0], ["Mg", "1b", 0, 0, 0.5], ["Mg", "2d", "1/3", "2/3", 0.6667], ["Zn", "2c", 0, 0, 0.2508], ["Zn", "2d", "1/3", "2/3", 0.4114], ["Zn", "2d", "1/3", "2/3", 0.915]], "relaxed_in": "r²SCAN", "starting_structure": "a calculated one from the Alexandria database"}, "ground_state": {"method": "r²SCAN", "program": "dft", "energy_above_hull_meV_per_atom": 23, "magnetic_order": "none"}, "notes_on_the_results": {"notes": ["At Mg1, Mg2, Mg3, Zn1, Zn2 and Zn3, a coarser mesh of k-points may change the gradient by up to a quarter, or by 0.04 × 10²¹ V/m² where it is small.", "At Mg3 the asymmetry comes out as 0.00, and 25Mg's coupling and highest NQR line as 0.035 and 0.01 MHz. Only Vzz is given as a value, and it shows only that the gradient is near zero, since in a metal so small a one may be mostly the k-mesh's noise."]}, "run_times": {"this_property": ["r²SCAN single point with electric field gradients, 2 runs (12 atoms): 7 s (605 k-points) and 13 s (1,125 k-points) on 16 vCPUs (AMD EPYC)."]}}